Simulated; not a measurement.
{"formula": "SmCu3Fe4O12", "space_group": "Im-3", "property": "magnetic ground state among collinear orders", "method": {"name": "r²SCAN+U (U = 3 eV on Cu and 2.5 eV on Fe)", "program": "our DFT code", "known_error": "On oxides and halides with a U in our tests, it told rightly whether a magnet has a net moment or is an antiferromagnet in 158 of 184, missed measured ordered moments by 0.3 μB on average, and gave an order to 10 of 11 that really have none. Its competing phases and elements may have used one too. Put on one zero, their energies agreed within 0.13 meV per atom in nine of ten, but about one magnetic run in fifty ended in another state."}, "notes": ["The moments are spins alone, and a site's is that within a sphere whose radius is about 0.4 of its atom's shortest bond.", "The measured crystal that matches it was made under high pressure, and may be only metastable at normal pressure.", "Sm is calculated as trivalent, with its 4f electrons held in the core, so their moment and levels are left out. Its PAW file is pslibrary's, regenerated with an added f projector that was set by agreement with VASP.", "Sm's empty 4f level may really lie below the conduction band, and narrow the gap.", "In our tests on oxides, the gap in r²SCAN with a U missed measured ones by 0.5 eV on average, and was about as often too wide as too narrow."], "caution": "Some of these results are doubtful; see the notes after them.", "structure": {"cell": {"a": 7.388}, "sites": [["Sm", "2a", 0, 0, 0], ["Cu", "6b", 0, 0.5, 0.5], ["Fe", "8c", 0.25, 0.25, 0.25], ["O", "24g", 0, 0.1661, 0.3092]], "relaxed_in": "r²SCAN+U (U = 3 eV on Cu and 2.5 eV on Fe)", "starting_structure": "a measured one from the Crystallography Open Database"}, "values": {"magnetic_order_without_4f_moments": "antiferromagnetic", "kind_of_order_is_decided_in_this_method": true, "net_moment_without_4f_moments_μB_per_formula_unit": 0.0, "site_moments_without_4f_moments_μB": {"Fe": [3.9, -3.9]}, "list_of_orders": [{"order": "the ground state's order (spins opposed in all of the Fe–Fe pairs at 3.70 Å and none at 5.23 Å)", "energy_meV_per_magnetic_atom": -194}, {"order": "spins opposed in 2/3 of the Fe–Fe pairs at 3.70 Å and 2/3 at 5.23 Å", "energy_meV_per_magnetic_atom": -138}, {"order": "spins opposed in half of the Fe–Fe pairs at 3.70 Å and half at 5.23 Å", "energy_meV_per_magnetic_atom": -104}, {"order": "spins opposed in 1/3 of the Fe–Fe pairs at 3.70 Å and half at 5.23 Å", "energy_meV_per_magnetic_atom": -73}, {"order": "parallel spins", "energy_meV_per_magnetic_atom": 0}]}, "ground_state": {"method": "r²SCAN+U", "program": "our DFT code", "energy_above_hull_meV_per_atom": 28}, "notes_on_the_results": {"notes": ["By their coarse meshes of k-points, the list's energies can be several meV off.", "Spins are opposed in all of the Fe–Fe pairs at 3.69 Å and in none at 5.22 Å. The spins form alternating (111) layers, 2.1 Å apart.", "This is the lowest state found from 15 collinear starts. The list's distances and energies, per Fe, are from rougher runs with fewer k-points, on the structure relaxed from parallel spins. With the two compared states relaxed and with the full k-points, this state lies 195 meV per Fe below parallel spins. The list leaves out further states, from −72 up. In the list, the states at −104 and 0 are metals.", "The electrons with a U may settle in several states, and this is the lowest that a search found in this cell."]}}